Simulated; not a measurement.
{"formula": "TaVCo2Sn2", "space_group": "Pm", "property": "magnetic ground state among collinear orders", "method": {"name": "r²SCAN", "program": "dft", "known_error": "On insulators without a U in our tests, it told rightly whether a magnet has a net moment or is an antiferromagnet in 124 of 135, missed measured ordered moments by 0.4 μB on average, and gave an order to 9 of 22 that really have none. Its competing phases and elements may have used any of our builds. Put on one zero, their energies agreed within 0.13 meV per atom in nine of ten, but about one magnetic run in fifty ended in another state."}, "notes": ["The values leave out spin–orbit coupling.", "r²SCAN puts the magnetic metals Cr, Fe and Co too low in energy beside many of their compounds, so one that has been made can seem unstable, most of all where that element is among its competing phases.", "In an intermetallic compound, boride, carbide or silicide of a transition metal, the gap in r²SCAN can be too wide as well as too narrow."], "values": {"magnetic_order": "none", "kind_of_order_is_decided_in_this_method": true, "net_moment_μB_per_formula_unit": 0.0}, "structure": {"cell": {"a": 8.264, "b": 4.138, "c": 12.399, "beta": 109.48}, "sites": [["Ta", "1a", 0, 0, 0], ["Ta", "1a", 0.2499, 0, 0.4986], ["Ta", "1a", 0.5015, 0, 0.0013], ["Ta", "1b", 0.1244, 0.5, 0.7484], ["V", "1a", 0.7506, 0, 0.5003], ["V", "1b", 0.3761, 0.5, 0.2515], ["V", "1b", 0.6264, 0.5, 0.7505], ["V", "1b", 0.8757, 0.5, 0.25], ["Co", "1a", 0.0584, 0, 0.6222], ["Co", "1a", 0.3155, 0, 0.1282], ["Co", "1a", 0.565, 0, 0.6241], ["Co", "1a", 0.8138, 0, 0.1286], ["Co", "1b", 0.1881, 0.5, 0.3726], ["Co", "1b", 0.4403, 0.5, 0.8738], ["Co", "1b", 0.6861, 0.5, 0.3746], ["Co", "1b", 0.9342, 0.5, 0.8737], ["Sn", "1a", 0.1256, 0, 0.2498], ["Sn", "1a", 0.3798, 0, 0.7487], ["Sn", "1a", 0.6273, 0, 0.2542], ["Sn", "1a", 0.8697, 0, 0.7475], ["Sn", "1b", 0.2518, 0.5, 0.0027], ["Sn", "1b", 0.5053, 0.5, 0.5003], ["Sn", "1b", 0.7513, 0.5, 0.002], ["Sn", "1b", 0.9936, 0.5, 0.4955]], "relaxed_in": "r²SCAN", "starting_structure": "a calculated one from the Open Quantum Materials Database"}, "ground_state": {"method": "r²SCAN", "program": "dft", "energy_above_hull_meV_per_atom": 15}, "notes_on_the_results": {"notes": ["No moments survive from a start with parallel spins."]}}